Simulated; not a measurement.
{"formula": "Sr2CdGe2OS6", "space_group": "P-42_1m", "property": "relaxed structure and ground state", "method": {"name": "r²SCAN+D4", "program": "dft", "in_general": "The crystal is relaxed with density functional theory in a plane-wave PAW code, using r²SCAN+D4, with spin. That is r²SCAN, a meta-GGA functional, with the D4 correction for dispersion forces. DFT starts from a learned potential's guess (PET-MAD or PET-OMat) where that lies near the starting structure, and from the starting structure too where the guess goes far. A few collinear magnetic orders are tried wherever a moment survives, and the relaxation keeps the starting symmetry unless such an order lowers it. All this is at 0 K, for perfectly ordered crystals, without zero-point energy, spin–orbit coupling or a Hubbard U. D4 adds an attraction between pairs of atoms, whose strength goes by their elements, their numbers of neighbours and their estimated charges, and a term for triples. For many elements the pairs' strength can change abruptly with the number of neighbours, which put steps of up to 40 meV per atom in the energies of their measured crystals as we scaled the cells. Such steps turned up with Be, Na, Mg, K, Ca, Cr, Mn, Fe, Co, Ni, Rb, Sr, Tc, Ru, Pd, In, Sn, Cs, Ba, Eu, Re, Os, Tl and Pb, though seldom with some of them. Smaller ones, of up to about 7 meV per atom, also turned up with some of the other elements, most often Mo and W."}, "notes": ["The dispersion term of r²SCAN+D4 can change abruptly with an atom's number of neighbours. As we scaled measured crystals' cells, this put steps of up to 14 meV per atom in the energies of some with Sr. We didn't check this crystal or its elements' references for such a step. One could make its cell and energy wrong."], "values": {"volume_Å3_per_atom": 23.97, "density_g_per_cm3": 3.7, "formation_energy_eV_per_atom": -1.427, "band_gap_eV": 2.94, "least_direct_gap_eV": 3.02, "magnetic_order": "none"}, "structure": {"cell": {"a": 9.621, "c": 6.215}, "sites": [["Sr", "4e", 0.1554, 0.6554, 0.4875], ["Cd", "2a", 0, 0, 0], ["Ge", "4e", 0.3758, 0.8758, 0.0957], ["O", "2c", 0, 0.5, 0.7867], ["S", "4e", 0.3659, 0.8659, 0.7505], ["S", "8f", 0.0624, 0.184, 0.7329]], "relaxed_in": "r²SCAN+D4", "starting_structure": "a measured one from the Crystallography Open Database", "before_relaxation": {"space_group": "P-42_1m", "cell": {"a": 9.608, "c": 6.208}, "sites": [["Sr", "4e", 0.1563, 0.6563, 0.4885], ["Cd", "2a", 0, 0, 0], ["Ge", "4e", 0.3757, 0.8757, 0.0952], ["O", "2c", 0, 0.5, 0.7896], ["S", "4e", 0.3658, 0.8658, 0.75], ["S", "8f", 0.0624, 0.1842, 0.734]]}}, "measured": ["The calculation began from the structure of COD 7245028 (Tian et al., RSC Advances, 2022, doi:10.1039/D2RA02605H)."], "notes_on_the_results": {"notes": ["Relaxed Sr₂CdGe₂OS₆: space group P-42_1m, 24 atoms in the primitive cell, 23.97 Å³ per atom, 3.70 g/cm³", "Neighbours: Sr has 1 O at 2.82 Å and 7 S at 3.02 to 3.30 Å. Cd has 4 S at 2.50 Å [CdS₄ tetrahedron, angles 97 to 116°]. Ge has 1 O at 1.84 Å and 3 S (1 at 2.15 and 2 at 2.21 Å) [GeOS₃ tetrahedron, angles 100 to 117°]. O has 2 Ge at 1.84 Å (133° apart) and 2 Sr at 2.82 Å. S1 has 1 Ge at 2.15 Å and 3 Sr (2 at 3.16 and 1 at 3.30 Å). S2 has 1 Ge at 2.21 Å, 1 Cd at 2.50 Å (Ge–S–Cd 110°) and 2 Sr at 3.02 and 3.05 Å. The shortest Ge–Ge distance is 3.38 Å, Sr–Ge 3.75 Å and Cd–Ge 3.85 Å.", "Formation energy: −1.427 eV per atom, from fcc Sr (space group Fm-3m, ferromagnetic in r²SCAN+D4, unlike the real metal; the moments lower it by about 8 meV per atom), hcp Cd (space group P6_3/mmc), Ge (space group Fd-3m), O₂ molecules and orthorhombic S₈ (space group Fddd).", "Magnetism: no moments survive from a start with parallel spins.", "Band gap (r²SCAN+D4): 2.94 eV, indirect, from Z to Γ. The least direct gap is 3.02 eV, at Γ."]}, "run_times": {"this_calculation": ["The learned potential PET-MAD, first guess at the structure, which DFT may not use (24 atoms): 12 s on 4 vCPUs (AMD EPYC).", "r²SCAN+D4 single point, 2 runs (24 atoms): 30 s (16 k-points, spin-polarised) and 33 s (72 k-points) on 4 vCPUs.", "r²SCAN+D4 relaxation (24 atoms, 16 k-points, 5 steps): 21 s on 4 vCPUs (AMD EPYC).", "r²SCAN+D4 single point with band energies, 2 runs (24 atoms, 16 k-points): 12 s (bands at 23 k-points) and 13 s (bands at 36 k-points) on 16 vCPUs (AMD EPYC).", "Together these used 13 vCPU-minutes."]}}